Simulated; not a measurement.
{"stack_from_the_bottom_up": "W(110) | 4 atomic planes of Ta(110) | W(110)", "subject": "The electrical resistance and the adhesion of a thin crystalline layer between two conductors, as at the floor of a via in a chip's wiring.", "series": ["Conductors on both sides of 4 atomic planes of Ta(110) (what changes is the conductor, and with it the match of the lattices)", "W(110) | 4 atomic planes of Ta(110) | another conductor (what changes is that conductor, and with it the match of the lattices)", "Films of Ta(110) between two crystals of W(110) (what changes is the film's thickness)", "Liners between two crystals of W(110) (what changes is the liner, which is one sheet, a film of about 1 nm, or a few such films)"], "method": {"structure": "Plane-wave PAW r²SCAN in our DFT code, at 0 K, with a smooth cutoff centred on 450 eV and no spin–orbit coupling. The slab has 56 atoms and 29 Å², with vacuum beyond it and a dipole correction. Its crystals share one plane lattice, at which each bulk was relaxed along the normal. Each lead's outer planes keep that bulk's spacing, and the upper ones move as one block. The rest was relaxed with 26 k-points in the plane and 0.2 eV of Gaussian smearing, without spin.", "search": "The learned potentials PET-MAD-XS and PET-MAD proposed forms, in 360 relaxations and short anneals. Those varied each crystal's translation and twin, and the number of each lead's atoms at its face (by whole formula units), which come from or go to its bulk. 2 of 2 independent searches ended within 0.01 J/m² of PET-MAD's lowest. r²SCAN relaxed 1 form, and the lowest that kept both leads' crystals whole is given. The faces, their terminations and orientation, and the repeat were chosen, and not searched. The interfaces were kept sharp, so mixing and reaction weren't tried.", "resistance": "Landauer transmission at zero bias between two semi-infinite perfect crystals, from plane-wave PAW DFT in our DFT code, in r²SCAN, PBEsol, LAK (the meta-GGA of Lebeda, Aschebrock and Kümmel) and PBEsol+SOC (with spin–orbit coupling), all on one structure. The junction's potential comes from a slab of 96 atoms, with about 15 Å or more of each crystal, k-points that span 38 Å or more, a Gaussian smearing of 0.1 eV and no search for lower electronic states. Each crystal's potential comes from a bulk run of its own. The plane waves fade out smoothly around 330 eV in r²SCAN, 330 eV in PBEsol, 570 eV in LAK and 330 eV in PBEsol+SOC. The conductance per area, G, is averaged over the electrons' energies at 300 K, with the atoms at rest, and is summed over 2,771 inequivalent k-points in r²SCAN, which the program refined. With G₁ and G₂ the perfect crystals' ballistic conductances, the specific resistance is 1/G − (1/G₁ + 1/G₂)/2, a formula that takes the arriving electrons' directions to be randomised. 1 fΩ m² is 10⁻¹⁵ Ω m².", "adhesion": "The work of adhesion parts two materials. A bare lead is left with a perfect, pure face, for which any atoms come from or go to its bulk, and a film stays on its other side. The stack has the same layers from both ends, so only its upper side was parted. Each half keeps the stack's plane lattice, and was shaken and relaxed by r²SCAN, with no search for reconstructions. The energies are single points with 54 k-points and 0.15 eV of smearing, extrapolated to none, each with a search for lower electronic states, which tries other magnetic orders in r²SCAN only. PBEsol and RPBE use r²SCAN's structures, scaled evenly to their own mean volume of the two leads."}, "checks_and_errors": {"resistance": "This method missed its lab check. On sharp joins of 27 pairs of elemental metals, the main method differed from the resistances measured in cold, mostly sputtered multilayers by a factor of 1.8 on average, with 16 too high, and several off by over threefold. A magnet counted by a quarter of the sum of its two spins' resistances. Without the 4 pairs that mix most in those samples the mean factor was 1.6. Where two pairs' measurements differ by over 75%, it ordered them rightly 83% of the time. Through a layer of h-BN it was many orders of magnitude under the one measurement, whose transferred sheet may not have been in clean contact. We found no usable measurement for a conducting liner, a residue or a compound's join. As a second code, SIESTA with TBtrans repeated 88 of our smaller junctions in PBEsol, on the same structures and by the same formula. Of those, 53 had a liner or residue, and 81 were drawn at random. It gave no result on 2 more. It hadn't finished 2 more. Our DFT code's whole resistance differed from SIESTA's by a median 1.9%, and by at most 17%.", "adhesion": "Works of adhesion missed our lab check, on 12 similar pairs, nearly all with Cu. Clean cells at 0 K differed from the measurements, most of which were made hot, by 99% of their size on average (10 too high).", "our_tests_of_these_stacks": "In 12 stacks, longer leads with refined k-points moved the resistance by under 4%, but by 9% through graphene. In eight, denser k-points moved the work by under 1%. Relaxing 4 Å more of each lead moved the work by up to 3%, and the resistance by up to 4% in six joins and by 5, 9 and 21% through three crystalline films. In 11 such stacks drawn at random, a search of twice the effort from another seed found a form over 0.01 J/m² lower once, by 0.08 J/m². The match matters more: Mo(001) | TiN(001) | Mo(001) had about three times the resistance and twice the adhesion with Mo[100] along TiN[110], atom for atom, as with their cube axes aligned, at 8:9 cells.", "limits": "The film has no vacancies or grain boundaries, and its atoms are at rest, so it lacks a real film's own resistivity, and its resistance needn't rise with its thickness. A real liner is often amorphous, off its formula or oxidised. A small repeat has no widely spaced misfit dislocations, and fixes the crystals' orientation and strain."}, "layers_in_r²SCAN": {"lower W": {"crystal": "bcc", "surface_cells": 4, "principal_strains_in_the_plane_percent": [1.4, 1.4], "strain_along_the_normal_percent": -1.2}, "Ta": {"crystal": "bcc", "surface_cells": 4, "principal_strains_in_the_plane_percent": [-2.7, -2.7], "height_from_its_lowest_atom_to_its_highest_A": 7.23, "mean_and_largest_distance_of_an_atom_from_its_crystal's_site_A": [0.0, 0.0], "least_angle_between_its_closest_rows_and_those_of_the_crystal_below_deg": 0}, "upper W": {"crystal": "bcc", "surface_cells": 4, "principal_strains_in_the_plane_percent": [1.4, 1.4], "strain_along_the_normal_percent": -1.2, "least_angle_between_its_closest_rows_and_those_of_the_crystal_below_deg": 0}, "atoms_added_to_the_lower_and_the_upper_lead's_perfect_face": [0, 0]}, "resistance": {"by_method": {"r²SCAN": {"specific_resistance_fOhm_m2": 1.24, "conductance_per_fOhm_m2": 0.3965, "perfect_crystal's_ballistic_conductance_per_fOhm_m2": 0.783, "percent_of_channels_reflected": 49.3, "program's_estimate_of_the_k_sum's_error_in_the_conductance_percent": 0.5}, "PBEsol": {"specific_resistance_fOhm_m2": 1.13, "conductance_per_fOhm_m2": 0.4399, "perfect_crystal's_ballistic_conductance_per_fOhm_m2": 0.877, "percent_of_channels_reflected": 49.8, "change_in_the_resistance_on_every_other_k_point_percent": 2.3}, "LAK": {"specific_resistance_fOhm_m2": 1.47, "conductance_per_fOhm_m2": 0.3396, "perfect_crystal's_ballistic_conductance_per_fOhm_m2": 0.679, "percent_of_channels_reflected": 50.0, "program's_estimate_of_the_k_sum's_error_in_the_conductance_percent": 0.5}, "PBEsol+SOC": {"specific_resistance_fOhm_m2": 1.47, "conductance_per_fOhm_m2": 0.352, "perfect_crystal's_ballistic_conductance_per_fOhm_m2": 0.728, "percent_of_channels_reflected": 51.6, "program's_estimate_of_the_k_sum's_error_in_the_conductance_percent": 0.7}}, "range_across_methods_as_percent_of_their_mean": 25.5, "what_it_adds_to_a_via_of_10_by_10_nm_in_r²SCAN_ohm": 12.4}, "adhesion": {"Ta | upper W": {"work_of_adhesion_J_m2": {"r²SCAN": 6.47, "PBEsol": 6.54, "RPBE": 5.67}, "work_functions_of_the_parted_faces_in_r²SCAN_eV": {"lower half": 4.94, "upper half": 4.75}}}, "with_copper_for_comparison": {"Cu(111) | 4 atomic planes of Ta(110) | Cu(111)": {"specific_resistance_fOhm_m2": {"r²SCAN": 1.41, "PBEsol": 1.27, "LAK": 1.63}, "work_of_adhesion_J_m2": {"r²SCAN": 3.49, "PBEsol": 3.61, "RPBE": 2.76}}}, "bonds_and_charges_in_r²SCAN": {"lower W | Ta": {"spacing_of_the_two_first_layers_A": 2.28, "their_ranges_of_heights_A": [0.0, 0.0], "pairs_of_the_two_materials": {"W-Ta": {"shortest_A": 2.79, "within_3.48_A": {"per_nm2": 54.8, "mean_A": 3.0}}}, "atoms_at_the_interface": {"lower W": {"W": {"atoms": 4, "mean_bader_charge_e": -0.23}}, "Ta": {"Ta": {"atoms": 4, "mean_bader_charge_e": 0.24}}}}, "Ta | upper W": {"spacing_of_the_two_first_layers_A": 2.28, "their_ranges_of_heights_A": [0.0, 0.0], "pairs_of_the_two_materials": {"Ta-W": {"shortest_A": 2.79, "within_3.48_A": {"per_nm2": 54.8, "mean_A": 3.0}}}, "atoms_at_the_interface": {"Ta": {"Ta": {"atoms": 4, "mean_bader_charge_e": 0.24}}, "upper W": {"W": {"atoms": 4, "mean_bader_charge_e": -0.23}}}}, "the leads' deeper relaxed planes": {"lower W": {"W": {"atoms": 8, "mean_bader_charge_e": 0.0}}, "upper W": {"W": {"atoms": 8, "mean_bader_charge_e": 0.0}}}, "net_bader_charge_e_per_nm2": {"lower W": -3.1, "Ta": 6.3, "upper W": -3.1}}, "structure": {"about": "The relaxed slab. Its first 8 atoms and its next 8 are perfect crystal, which the lower and the upper lead continue.", "cell_A": [[5.5673, 0.0, 0.0], [-1.8558, 5.2489, 0.0], [0.0, 0.0, 43.0]], "atoms_A": [["W", 0.0, 0.0, 8.715], ["W", -0.928, 2.624, 8.715], ["W", 2.784, 0.0, 8.715], ["W", 1.856, 2.624, 8.715], ["W", 0.928, 1.312, 6.5], ["W", 0.0, 3.937, 6.5], ["W", 3.712, 1.312, 6.5], ["W", 2.784, 3.937, 6.5], ["W", 2.784, 3.937, 33.748], ["W", 3.712, 1.312, 33.748], ["W", 0.0, 3.937, 33.748], ["W", 0.928, 1.312, 33.748], ["W", 1.856, 2.624, 35.963], ["W", 2.784, 0.0, 35.963], ["W", -0.928, 2.624, 35.963], ["W", 0.0, 0.0, 35.963], ["W", 0.928, 1.312, 15.339], ["W", 0.0, 3.937, 15.339], ["W", 3.712, 1.312, 15.339], ["W", 2.784, 3.937, 15.339], ["W", 1.856, 2.625, 13.141], ["W", 2.784, 0.0, 13.141], ["W", -0.928, 2.625, 13.141], ["W", 0.0, 0.0, 13.141], ["W", 2.783, 3.937, 10.934], ["W", 3.711, 1.312, 10.934], ["W", 0.0, 3.937, 10.934], ["W", 0.928, 1.312, 10.934], ["Ta", 1.856, 2.624, 17.618], ["Ta", 2.784, 0.0, 17.618], ["Ta", -0.928, 2.624, 17.618], ["Ta", 0.0, 0.0, 17.618], ["Ta", 2.784, 3.937, 20.025], ["Ta", 3.711, 1.312, 20.025], ["Ta", 0.0, 3.937, 20.025], ["Ta", 0.928, 1.312, 20.025], ["Ta", 0.0, 0.0, 22.437], ["Ta", -0.928, 2.624, 22.437], ["Ta", 2.784, 0.0, 22.437], ["Ta", 1.856, 2.624, 22.437], ["Ta", 0.928, 1.312, 24.845], ["Ta", 0.0, 3.937, 24.845], ["Ta", 3.711, 1.312, 24.845], ["Ta", 2.784, 3.937, 24.845], ["W", 1.856, 2.624, 27.124], ["W", 2.784, 0.0, 27.124], ["W", -0.928, 2.624, 27.124], ["W", 0.0, 0.0, 27.124], ["W", 0.928, 1.312, 29.321], ["W", 0.0, 3.937, 29.321], ["W", 3.712, 1.312, 29.321], ["W", 2.784, 3.937, 29.321], ["W", 0.0, 0.0, 31.529], ["W", -0.928, 2.624, 31.529], ["W", 2.784, 0.0, 31.529], ["W", 1.856, 2.624, 31.529]]}, "run_times": ["r²SCAN relaxation of a bulk crystal, in our DFT code, 2 runs (1 atoms): 5 s each on 8 vCPUs (AMD EPYC).", "r²SCAN relaxation of the bulk crystals on their common plane lattice, in our DFT code (1 atoms): 41 s on 16 vCPUs (Intel Xeon Platinum 8488C).", "search for the stack's forms with the learned potentials PET-MAD-XS and PET-MAD, 2 runs (56 atoms): 209 to 226 s each on 16 vCPUs (AMD EPYC).", "r²SCAN relaxation of the stack, in our DFT code (56 atoms): 1,134 s on 16 vCPUs (Intel Xeon).", "r²SCAN single point, in our DFT code, 3 runs (20 to 56 atoms): 425 to 1,384 s each on 16 vCPUs (Intel Xeon, Intel Xeon 6975P-C).", "r²SCAN relaxation of one of the parted halves, in our DFT code, 2 runs (20 to 36 atoms): 63 to 149 s each on 16 vCPUs (AMD EPYC 9755, Intel Xeon).", "PBEsol relaxation of a bulk crystal, in our DFT code (1 atoms): 4 s on 8 vCPUs (AMD EPYC).", "PBEsol single point, in our DFT code, 3 runs (20 to 56 atoms): 284 to 414 s each on 16 vCPUs (AMD EPYC, Intel Xeon, Intel Xeon 6975P-C).", "RPBE relaxation of a bulk crystal, in our DFT code (1 atoms): 5 s on 8 vCPUs (AMD EPYC).", "RPBE single point, in our DFT code, 3 runs (20 to 56 atoms): 182 to 732 s each on 16 vCPUs (AMD EPYC 9R45, Intel Xeon, Intel Xeon 6975P-C).", "r²SCAN transmission in our DFT code, 2 runs (96 atoms): 41 to 283 s each on one H100.", "PBEsol transmission in our DFT code (96 atoms): 47 s on one H100.", "LAK transmission in our DFT code, 2 runs (96 atoms): 81 to 317 s each on one H100.", "PBEsol+SOC transmission in our DFT code, 2 runs (96 atoms): 178 to 1,055 s each on one H100."]}